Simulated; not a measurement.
{"formula": "Ni2Si", "space_group": "Pmmn", "property": "relaxed structure and formation energy", "method": {"name": "r²SCAN", "program": "dft", "known_error": "On alloys and other crystals with few anions or none in our tests, it missed measured formation enthalpies by 0.05 eV per atom and volumes by 1.5% on average. Its competing phases and elements may have used one too. Put on one zero, their energies agreed within 0.13 meV per atom in nine of ten, but about one magnetic run in fifty ended in another state."}, "notes": ["A learned potential took the relaxation's first steps, and DFT finished it. No distortion of lower symmetry was looked for, except any that an order of spins or orbitals brings, so the crystal may be unstable against one.", "The hull is built from a list of measured and predicted phases of these elements, in the same method. Most of those were relaxed by a learned potential and then loosely by DFT, which in a few left the potential's cell as it was.", "In our tests the cohesive energies of 22 transition metals missed by 0.4 eV per atom on average, and a compound carries its elements' errors in proportion.", "The states at the Fermi level are averaged over about 0.1 eV.", "A label such as Ni1 counts that element's sites, in the structure's order.", "The formation energy is relative to ferromagnetic fcc Ni and diamond Si."], "structure": {"origin_choice": 2, "cell": {"a": 2.699, "b": 3.753, "c": 6.381}, "sites": [["Ni", "2a", 0.25, 0.25, 0.1094], ["Ni", "2b", 0.25, 0.75, 0.5504], ["Si", "2a", 0.25, 0.25, 0.756]], "relaxed_in": "r²SCAN", "before_relaxation": {"source": "a calculated one from the Alexandria database", "space_group": "Pmmn", "origin_choice": 2, "cell": {"a": 2.749, "b": 3.78, "c": 6.442}, "sites": [["Ni", "2a", 0.25, 0.25, 0.1088], ["Ni", "2b", 0.25, 0.75, 0.5511], ["Si", "2a", 0.25, 0.25, 0.7556]]}}, "values": {"formation_energy_eV_per_atom": -0.478, "energy_above_hull_meV_per_atom": 51, "cohesive_energy_eV_per_atom": 5.14, "band_gap_eV": 0.0, "states_at_fermi_level_per_eV_per_atom": 0.36, "unenhanced_sommerfeld_coefficient_mJ_per_K2_per_mol_of_atoms": 0.84, "density_g_per_cm3": 7.47, "volume_Å3_per_atom": 10.77, "magnetic_order": "none", "dimensions_of_bonding": 3, "is_polar": false, "nearest_neighbours_Å": {"Ni–Si": 2.25}, "neighbours": {"Ni1": "5 Si (1 at 2.25 and 4 at 2.47 Å) and 8 Ni (2 at 2.56 and 6 at 2.70 Å)", "Ni2": "4 Si (2 at 2.29 and 2 at 2.38 Å) and 8 Ni (4 at 2.40, 2 at 2.56 and 2 at 2.70 Å) [anticuboctahedron]", "Si": "9 Ni at 2.25 to 2.47 Å and 2 Si at 2.70 Å"}, "lowest_mixture_of_other_formulas": [{"formula": "Ni5Si2", "space_group": "P6_3cm", "share_of_atoms": 0.583, "formation_energy_eV_per_atom": -0.472, "structure_is_by_analogy": true}, {"formula": "Ni3Si2", "space_group": "Cmcm", "share_of_atoms": 0.417, "formation_energy_eV_per_atom": -0.504, "structure_is_from": "the Materials Project"}], "energy_above_that_mixture_meV_per_atom": 7}, "measured": ["Measured on Ni2Si (Pnma): band gap 0 eV (metallic, no gap).", "Measured on Ni2Si (Pnma): density 7.4 g/cm³ (300 K).", "Measured on Ni2Si (orthorhombic, Pnma): density 7.4 g/cm³ (298 K).", "Measured on Ni2Si (Pnma): formation enthalpy -140.7 kJ/mol (298 K).", "Measured on Ni2Si (Pnma): formation enthalpy -0.481 eV/atom.", "Measured on Ni2Si (anti-PbCl2 type, low-temperature form, Pnma): formation enthalpy -132 kJ/mol (298 K).", "Measured on SiNi2 (P63/mmc): volume 10.51 Å³/atom (diffraction).", "Measured on SiNi2 (P63/mmc): volume 10.22 Å³/atom (diffraction)."], "notes_on_the_results": {"notes": ["The crystal lies 51 meV per atom above another structure of this formula, a measured one (COD 2310985) in space group Pnma. That structure has a formation energy of −0.529 eV per atom and 10.7 Å³ per atom, and is listed with 12 atoms in its primitive cell. On its own mesh of k-points, that structure's gap is zero in r²SCAN.", "No lower state came from starting with parallel spins."]}, "run_times": {"relaxation_and_ground_state": ["The learned potential PET-OMat, first guess at the structure, which DFT may not use (6 atoms): 11 s on 4 vCPUs (AMD EPYC).", "r²SCAN single point, 5 runs (6 atoms): from 6 s (504 k-points, light settings) to 12 s (1,344 k-points) on 4 vCPUs (AMD EPYC), summing to 40 s.", "r²SCAN relaxation (6 atoms, 560 k-points, 8 steps): 13 s on 4 vCPUs (AMD EPYC).", "r²SCAN single point with band energies (6 atoms, 720 k-points, bands at 534 k-points): 6 s on 16 vCPUs (AMD EPYC).", "Together these used 5.9 vCPU-minutes."]}}